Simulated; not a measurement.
{"formula": "BaZrO3", "space_group": "Pm-3m", "property": "the electronic and static permittivities, Born charges and optical vibrations at Γ", "method": {"name": "a repeat of the dielectric response, starting from the crystal as relaxed in r²SCAN", "program": "VASP 6.6.1", "run_in": "r²SCAN", "the_first_calculation_was_run_in": "r²SCAN", "as_run": ["VASP calculated the response to a field from finite fields, and the vibrations at Γ from displacements in r²SCAN, for the crystal as our DFT code relaxed it."], "by_quantity": ["birefringence: r²SCAN, of the electrons alone, at long wavelengths; in size", "refractive index: r²SCAN, of the electrons alone, at long wavelengths"], "the_first_calculation_in_general": "Perturbation theory gives the electronic permittivity and, except in most magnets, the Born charges. Where it can't take the ground state's functional, another stands in. Harmonic vibrations give the ions' part. Against measurements, r²SCAN's electronic permittivity was typically 5% off (HSE06's 2%), at worst 31% high or 66% low, and the top frequency 3%. Across 120 crystals, r²SCAN's static permittivity was typically 4% off below 20, and 21% above. Our DFT code gives the electrons' response and force constants. A repeat uses VASP. Our own scripts take slopes where runs give only forces or Berry phases, impose symmetry and sum rules, find the modes, and apply Gonze and Lee's formulas.", "caveats": ["VASP's response to a field is on a fixed k-mesh, and unlike our DFT code's has no test of its own error."]}, "notes": ["VASP calculated the response to a field from finite fields, and the vibrations at Γ from displacements in r²SCAN, for the crystal as our DFT code relaxed it.", "VASP's response to a field is on a fixed k-mesh, and unlike our DFT code's has no test of its own error. We set its finite fields up to 2.5 times as strong as those from which VASP warns of tunnelling."], "structure": {"cell": {"a": 4.205}, "sites": [["Ba", "1a", 0, 0, 0], ["Zr", "1b", 0.5, 0.5, 0.5], ["O", "3c", 0, 0.5, 0.5]], "relaxed_in": "r²SCAN", "starting_structure": "a measured one from the Crystallography Open Database"}, "values": {"electronic_permittivity": 4.47, "static_permittivity": 52.7, "refractive_index": 2.115, "birefringence": 0, "lowest_optical_vibration_at_Γ_in_cm⁻¹": 105, "highest_vibration_at_Γ_without_the_longitudinal_shift_in_cm⁻¹": 497, "highest_vibration_at_Γ_with_the_longitudinal_shift_in_cm⁻¹": 692}, "notes_on_the_results": {"notes": ["Electronic permittivity ε∞, with the ions held: 4.47. Well below the gap and above the vibrations, the mean gives a refractive index of 2.115.", "Born charges in e, as means over directions: Ba +2.71, Zr +6.00, O −2.90 (principal values −4.72, −1.99 and −1.99).", "Static permittivity, with the ions free and the cell held: 52.7. Of the 48.3 that the ions add to the mean, 27.3 comes from the vibration at 105 cm⁻¹ (kinetic energy 45% Ba, 43% O and 13% Zr) and 19.0 from that at 200 cm⁻¹ (53% Zr and 41% O). The polar vibrations' mean frequency, weighted by what each adds and taken over inverse squares, is 128 cm⁻¹.", "Optical vibrations at Γ, without the longitudinal shift, in cm⁻¹: 105* (×3), 200* (×3), 200 (×3), 497* (×3). Those marked * are infrared-active. The lowest one's kinetic energy is 45% Ba, 43% O and 13% Zr, and the highest one's 99% O. With the field that a long polar wave brings, the highest frequency in any direction is 692 cm⁻¹, and that vibration's kinetic energy is 86% O and 12% Zr."]}, "run_times": {"this_calculation": ["VASP, r²SCAN finite-field permittivity and Born charges with their ground state (5 atoms, 6×6×6 k-mesh): 30 min on 16 vCPUs (AMD EPYC).", "VASP, r²SCAN forces in one displaced cell for Γ phonons, 4 runs (5 atoms, 128 k-points): 24 to 38 s each on 16 vCPUs, summing to 1.9 min.", "Together these used 8.6 vCPU-hours."]}}